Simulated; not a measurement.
{"formula": "SrLaAl", "space_group": "P6_3/mmc", "property": "electric field gradients and quadrupole couplings", "method": {"name": "r²SCAN", "program": "dft", "known_error": "In our tests on 74 crystals, 83 quadrupole couplings of various elements lay typically 10% from the measured ones, and within 25% four times in five, though small ones can be far off."}, "notes": ["The gradients are for atoms at rest. Vzz is the tensor's principal value of largest size. A coupling is the size of eQVzz/h, for the isotope's tabulated quadrupole moment Q (Stone, IAEA, INDC(NDS)-0833, 2021)."], "caution": "Some of these results are doubtful; see the notes after them.", "structure": {"cell": {"a": 5.583, "c": 7.282}, "sites": [["Sr", "2a", 0, 0, 0], ["La", "2c", "1/3", "2/3", 0.25], ["Al", "2d", "1/3", "2/3", 0.75]], "relaxed_in": "r²SCAN", "starting_structure": "a calculated one from the Alexandria database"}, "values": {"sites": {"Sr": {"Vzz_1e21_V_per_m2": 2.21, "asymmetry": 0.0, "isotope": "87Sr", "quadrupole_coupling_size_MHz": 16.3, "highest_NQR_line_MHz": 2.72}, "La": {"Vzz_1e21_V_per_m2": -5.99, "asymmetry": 0.0, "isotope": "139La", "quadrupole_coupling_size_MHz": 29.8, "highest_NQR_line_MHz": 6.39}, "Al": {"Vzz_1e21_V_per_m2": 0.42, "asymmetry": 0.0, "Vzz_axis": "along c", "isotope": "27Al", "quadrupole_coupling_size_MHz": 1.5, "highest_NQR_line_MHz": 0.449}}}, "ground_state": {"method": "r²SCAN", "program": "dft", "energy_above_hull_meV_per_atom": 72, "magnetic_order": "none"}, "notes_on_the_results": {"notes": ["By Löwdin's projections, Al's p orbital along the axis of Vzz holds 0.83 electrons, and the two across it 0.81 each on average. These counts move charge from anions to cations, so they compare only between sites with like neighbours, and to about 0.03 electron. In our tests an imbalance of under 0.2 electron followed the gradient poorly.", "At Sr and La, a coarser mesh of k-points may change the gradient by up to a quarter, or by 0.04 × 10²¹ V/m² where it is small."]}, "run_times": {"this_property": ["r²SCAN single point with electric field gradients (6 atoms, 2,475 k-points): 9 s on 16 vCPUs (Intel Xeon).", "r²SCAN single point with electric field gradients (6 atoms, 1,296 k-points): 24 s on 4 vCPUs (Intel Xeon).", "r²SCAN single point (6 atoms, 567 k-points): 15 s on 4 vCPUs (Intel Xeon).", "Together these used 5.0 vCPU-minutes."]}}